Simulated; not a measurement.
{"formula": "Cu2NiF5", "space_group": "Cmcm", "property": "surface energy and work function", "of": {"face": "(1 0 0)", "termination": "Cu2NiF5, with Cu2NiF5 at 1.99 Å beneath it as cut"}, "method": {"name": "r²SCAN on a slab", "program": "dft", "known_error": "In our r²SCAN tests on four faces of Fe and Ni, work functions were 0.25 to 1.0 eV too low, and Fe's mean surface energy matched measurement; other magnets' are untested."}, "notes": ["The slab was started in the crystal's magnetic order, and no other was tried at the face.", "The surface stress is rough: in our test on one face of a metal, it went from 0.8 to 1.9 N/m with the mesh and the thickness.", "The moments are sizes, for each element's outermost atoms, however deep those lie. Each is within a sphere whose radius is about 0.4 of its atom's shortest bond, so a change in that bond at the face changes the value by that alone.", "The cut breaks 7.8 Cu–F (2.02 Å) and 3.9 Ni–F (2.04 Å) bonds per nm², for the two new faces together.", "The slab's atoms weren't shaken in DFT, so any distortion that orders the orbitals at the face may have been missed. In our tests with a U on six faces whose ions have a choice of orbitals, shaking lowered two surface energies, by 12 and 23%.", "The slab is bare and stoichiometric. A learned potential (PET-OMat) chose its cut and starting positions, from which r²SCAN relaxed it. A reconstruction may have been missed, and no other thickness was tried.", "The remaining notes are on the crystal's structure and ground state.", "Without a U, r²SCAN can turn an insulating oxide or halide with moments into a metal.", "r²SCAN can give a metal moments that are too large, or that the real one lacks, and can choose the wrong order."], "caution": "Some of these results are doubtful; see the notes after them.", "values": {"surface_energy_J_per_m2": 0.41, "work_function_eV": 4.76, "tensile_surface_stress_averaged_over_directions_N_per_m": 1.0, "outer_atoms_move_out_from_slab_middle_A": {"F": {"least": -0.03, "greatest": 0.26}, "Cu": 0.02, "Ni": -0.06}, "moment_within_spheres_of_topmost_atoms_μB": {"Cu": 0.37, "Ni": 1.66}, "their_moment_within_spheres_in_the_crystal_μB": {"Cu": 0.43, "Ni": 1.69}}, "structure": {"cell": {"a": 3.984, "b": 10.268, "c": 9.987}, "sites": [["Cu", "8f", 0, 0.1353, 0.0776], ["Ni", "4c", 0, 0.7951, 0.25], ["F", "4c", 0, 0.2517, 0.25], ["F", "8f", 0, 0.0734, 0.6107], ["F", "8f", 0, 0.3384, 0.5982]], "relaxed_in": "r²SCAN", "starting_structure": "a calculated one from the Alexandria database", "slab": {"atoms": 96, "thickness_A": 12.0, "surface_cell": {"a": 9.99, "b": 10.27, "gamma": 90.0}}}, "ground_state": {"method": "r²SCAN", "program": "dft", "energy_above_hull_meV_per_atom": 122, "magnetic_order": "antiferromagnetic", "kind_of_order_is_decided_in_this_method": false}, "notes_on_the_results": {"notes": ["In r²SCAN+U (U = 2.4 eV on Ni) the crystal is a metal. Here it's relaxed and cut without the U, which our slabs keep only for closed shells, or for magnets with a clear gap. The slab's d or f electrons may still have settled in other orbitals than the crystal's, which isn't checked directly.", "The remaining notes are on the crystal's structure and ground state.", "The magnetic order is undecided, since the lowest states are too close to rank with confidence."]}, "run_times": {"this_property": ["The learned potential PET-OMat, first guess at the structure, which DFT may not use (16 atoms): 8 s on 4 vCPUs (AMD EPYC).", "The learned potential PET-OMat, screening and relaxations of candidate slabs, 3 runs (at most 96 atoms): from 62 s (1 face) to 13 min (14 faces) on 16 vCPUs (AMD EPYC), summing to 15 min.", "r²SCAN relaxation in a fixed cell, 3 runs (spin-polarised, cell with vacuum): from 87 s (32 atoms, 40 k-points, 4 steps) to 5.0 min (96 atoms, 16 k-points, 4 steps) on 16 vCPUs (AMD EPYC), summing to 8.9 min.", "r²SCAN single point, 6 runs (spin-polarised): from 90 s (32 atoms, 84 k-points, cell with vacuum) to 7.1 min (96 atoms, 36 k-points, cell with vacuum) on 16 vCPUs, summing to 23 min.", "Together these used 12 vCPU-hours.", "These runs were for 3 cuts of its faces together."]}}